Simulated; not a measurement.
{"formula": "BeGeN2", "space_group": "I-42d", "property": "point defect", "of": {"defect": "Ge on Be's site"}, "method": {"name": "HSE06 supercell at one k-point, with the atoms held where r²SCAN left them after a search in PBEsol, and corrected for its size", "program": "VASP 6.6.1, with our DFT code for the band gap and the permittivities, and pydefect 0.10.1 for the correction"}, "notes": ["Charges from +2 to 0 were calculated, in a supercell of 96 atoms whose images lie 9.8 Å apart. There, at one mean-value k-point, away from Γ, VASP relaxed eight defect structures with PBEsol, and then, with r²SCAN, the best at each charge that the defect held. A relaxation stops, often at its first step in the second functional, once it is predicted to gain under 4 meV more in the first or 8 meV in the second, and that gain is counted. One that runs out of steps may have up to 50 meV left. The size correction (after Kumagai and Oba) uses a static permittivity of 8.9 to 9.5 by axis.", "Only the nearest neighbours are listed, so longer bonds may be left out.", "The remaining notes are on the crystal's structure and ground state.", "The gap in r²SCAN is typically 20 to 30% too narrow, by our tests."], "caution": "Some of these results are doubtful; see the notes after them.", "structure": {"cell": {"a": 4.177, "c": 8.429}, "sites": [["Be", "4a", 0, 0, 0], ["Ge", "4b", 0, 0, 0.5], ["N", "8d", 0.2321, 0.25, 0.125]], "relaxed_in": "r²SCAN", "starting_structure": "a calculated one from the Alexandria database"}, "values": {"host_band_gap_eV": 4.46, "stable_charges": null, "transition_levels": [{"charges": "+2/0", "above_valence_band_eV": null, "below_conduction_band_eV": null}]}, "ground_state": {"method": "r²SCAN", "program": "our DFT code", "energy_above_hull_meV_per_atom": 0, "magnetic_order": "none"}, "notes_on_the_results": {"notes": ["VASP then ran HSE06 on two of the defect's structures and on the perfect cell, with the atoms held. Those are the states that were stable in r²SCAN or might become so, and the hybrid hasn't tested any other charge. The valence-band top is the perfect cell's highest level, moved by r²SCAN's step from its k-point to the true top, and the gap of 4.5 eV is HSE06's by our DFT code.", "As the Fermi level rises through the gap, the defect's charge seems to go from +2 to 0. (+2/0) isn't settled: at a charge of +1, the search for a trapped electron found only one that has at most a quarter of its orbital on any one atom, and whose depth this method can't give. Such a carrier can still be a small polaron that one atom shares with its neighbours. By r²SCAN or r²SCAN+rVV10, with the self-interaction taken out, most that we examined had over two thirds of their orbital on seven atoms. Whatever that state's energy, the charges +2 and 0 cross 3.66 eV above the valence-band top and 0.80 eV below the conduction-band bottom. The charge of 0 may not be stable at all, since the state at a charge of +1 may lie lower. No negative state was found to be stable in the gap.", "Counting from the valence-band top, the study from r²SCAN's energies, in the same gap, has (+2/0) unsettled at 3.64 eV.", "At a charge of +2, it has 4 N at 1.85 Å, where Be had 4 N at 1.77 Å. At a charge of 0, it has 4 N at 1.90 to 2.08 Å, where Be had 4 N at 1.77 Å, and lies 0.4 Å off the site.", "No run was made at a negative charge, since the search stops where PBEsol shows no level of the defect's own for more electrons, so such a state isn't ruled out.", "HSE06 often makes so wide a gap too narrow, by a few tenths of an eV or, in the widest, by over 2 eV, so levels may lie further from one edge or both than is given, and one just inside the true gap may be missed.", "Another form of this crystal is 3 meV per atom lower, so this one may be unstable to a distortion that this supercell can't hold."], "on_the_method": {"known_error": "This sort of defect wasn't checked systematically, but donors' levels deeper than 0.1 eV were 0.3 eV from measured ones on average, and anion vacancies' 0.5 eV."}}, "run_times": {"this_property": ["Our DFT code, r²SCAN single point (8 atoms, 128 k-points): 6 s on 4 vCPUs (AMD EPYC).", "Our DFT code, HSE06 single point with band energies (8 atoms, 75 k-points, bands at 1 k-point): 10 s on 16 vCPUs (AMD EPYC).", "Our DFT code, r²SCAN single point with band energies (8 atoms, 245 k-points, bands at 4 k-points): 4 s on 4 vCPUs (AMD EPYC).", "Our DFT code, r²SCAN DFPT Γ-point phonons, permittivity and Born charges with their ground state (8 atoms, 128 k-points, further k-points of its own for the field's response): 21 s on 4 vCPUs (AMD EPYC).", "pydefect, finite-size charge corrections, 13 runs: 2 to 6 s each on 4 vCPUs (AMD EPYC), summing to 40 s.", "Its runs, timed or not, include those on the perfect crystal, and the semilocal search for the defect's structures."]}}